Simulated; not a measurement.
{"formula": "NiAsS", "space_group": "P2_13", "property": "magnetic moments under pressure", "method": {"name": "r²SCAN, from cells of slightly less and more volume with the shape and atoms relaxed, at 0 K", "program": "dft", "known_error": "In our tests of r²SCAN on three strongly magnetic metals, the net moment's fall with pressure was within 12% of the measured one in two of them, but three times too small in YFe₂, and in 29 crystals whose d ln m/d ln V was 1 or more, another meta-GGA found no magnetic order in half, and typically differed by a factor of two in the rest."}, "caution": "Some of these results are doubtful; see the notes after them.", "structure": {"cell": {"a": 5.676}, "sites": [["Ni", "4a", 0.2553, 0.2553, 0.2553], ["As", "4a", 0.6311, 0.6311, 0.6311], ["S", "4a", 0.8649, 0.8649, 0.8649]], "relaxed_in": "r²SCAN", "starting_structure": "a measured one from the Crystallography Open Database"}, "values": {"log_moment_slope_with_log_volume": null, "hydrostatic_bulk_modulus_GPa": 111}, "ground_state": {"method": "r²SCAN", "program": "dft", "energy_above_hull_meV_per_atom": 0, "magnetic_order": "ferromagnetic", "kind_of_order_is_decided_in_this_method": false}, "notes_on_the_results": {"notes": ["With 0.5% less and more volume (steps of 0.005 in ln V), and the shape and atoms relaxed, in the same magnetic order, the pressure changes by +0.561 and −0.546 GPa, which is a bulk modulus of 111 GPa.", "The usual steps of 2%, with a looser tolerance on the forces, were set aside, since their pressures changed unevenly and a cell's spin density had fallen by over half, or doubled. That may be the crystal's own response, in which case these results hold only for small changes of volume, or it may be numerical, as where a run ends in a higher electronic state.", "Its elastic constants didn't settle whether the structure is mechanically stable, and these results are for it with its symmetry kept.", "The three cells that give the values were all relaxed in the DFT code. The run times, inputs and messages also cover those of the larger steps.", "The remaining notes are on the crystal's structure and ground state.", "The magnetic order is undecided, since the lowest states are too close to rank with confidence. DFT often gives a metal weak moments that the real one lacks, so this one's may not be real."]}, "run_times": {"this_property": ["r²SCAN relaxation in a fixed cell, 3 runs (12 atoms, 432 k-points, spin-polarised): from 22 s to 43 s (both of those: 4 steps) on 16 vCPUs (AMD EPYC), summing to 95 s.", "r²SCAN relaxation in a fixed cell, 3 runs (12 atoms, 432 k-points, spin-polarised): from 1.7 min (3 steps) to 1.9 min (4 steps) on 4 vCPUs (Intel Xeon), summing to 5.6 min.", "Together these used 48 vCPU-minutes."]}}